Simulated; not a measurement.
{"formula": "Ti6TaIr5", "space_group": "Cmmm", "property": "orbital make-up of the electronic states", "method": {"name": "r²SCAN, with Löwdin's projections of the states", "program": "our DFT code", "known_error": "In our tests on 61 crystals, our DFT code and VASP agreed within 0.05 eV on a centre and 1 point on a share nine times in ten, but another choice of orbitals often changes a share by 10 to 60% of itself, and typically moves a centre by 0.1 eV, or by 0.3 for an early metal's d and 0.7 for a metal's p."}, "notes": ["Our DFT code projects the states on free atoms' orbitals, made orthogonal by Löwdin's method, and our own script averages over energy, so counts and shares are approximate.", "A shell's centre is the mean energy of the middle 80% of its filled states, over all its element's atoms, and its marks are the means around their 10% and 90% points. Its count includes its share of the bonds, so a formally empty shell has one too.", "Energies are from the Fermi level, and states are counted down to −12 eV, or −17 for Ti 3d and Ta 5d. A shell may have gaps between its marks, so its centre is a mean and needn't be a level. Weight in a distant band can pull a mark far out, and the centre too.", "Densities of states are of both spins, and are converged to about 5%, except beside narrow peaks and in dips. Those at the Fermi level are averaged over about 0.1 eV, so beside a steep edge they take in its tail.", "The rest of the states lies in shells that aren't named, such as most elements' outer s, or in no orbital, as between the atoms. Most metals' empty p shells aren't projected on, so their neighbours' counts and shares take in part of that weight.", "These states are calculated without spin–orbit coupling, which would split Ir 5d and Ta 5d."], "values": {"filled_shells": {"Ti 3d": {"electrons_per_atom": 2.8, "centre_eV": -2.84, "lower_mark_eV": -5.4, "upper_mark_eV": -0.7}, "Ta 5d": {"electrons_per_atom": 4.4, "centre_eV": -1.95, "lower_mark_eV": -4.8, "upper_mark_eV": -0.6}, "Ir 5d": {"electrons_per_atom": 8.0, "centre_eV": -3.89, "lower_mark_eV": -5.4, "upper_mark_eV": -2.1}}, "states_at_the_fermi_level_per_eV_per_atom": 0.47, "mean_states_per_eV_per_atom_in_ranges_from_the_fermi_level": {"−1.5 to 0 eV": 0.62, "−0.3 to 0 eV": 0.4, "0 to 0.3 eV": 0.79, "0 to 1.5 eV": 1.47}, "shares_at_the_fermi_level_percent": {"Ti 3d": 53, "Ir 5d": 29, "Ta 5d": 4, "the rest": 14}, "states_at_the_fermi_level_per_eV_per_atom_of_its_element": {"Ti 3d": 0.51, "Ta 5d": 0.23, "Ir 5d": 0.33}}, "structure": {"cell": {"a": 4.326, "b": 12.977, "c": 6.457}, "sites": [["Ti", "4k", 0, 0, 0.2495], ["Ti", "8n", 0, 0.3328, 0.2475], ["Ta", "2b", 0.5, 0, 0], ["Ir", "2c", 0.5, 0, 0.5], ["Ir", "4i", 0, 0.1693, 0], ["Ir", "4j", 0, 0.1669, 0.5]], "relaxed_in": "r²SCAN", "starting_structure": "a calculated one from the Alexandria database"}, "ground_state": {"method": "r²SCAN", "program": "our DFT code", "energy_above_hull_meV_per_atom": 26, "magnetic_order": "none"}, "notes_on_the_results": {"notes": ["Within 1.5 eV of the Fermi level the density of states, per eV and atom and averaged over about 0.1 eV, is highest (1.89) at +1.35 eV. Within 1.5 eV of the Fermi level it is lowest (0.39) at −0.15 eV."]}, "run_times": {"this_property": ["Our DFT code, r²SCAN single point with density of states (12 atoms, 486 k-points, 2,560-point k-mesh for the density of states): 50 s on 16 vCPUs (AMD EPYC)."]}}